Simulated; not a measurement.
{"material": "amorphous SiO₂/largely crystalline HfO₂ with an oxide layer of 75% Sr and 25% Li", "family": "dipole layers between amorphous silica and largely crystalline hafnia", "design": {"dopant": "Sr", "codopant": "Li", "share": 25}, "added_cations_1e14_per_cm2": {"Li": 1.81, "Sr": 5.44}, "method": "Learned potentials made this structure. NEP89 quenched the two films, and PET-MAD relaxed them, and then, with every mass set to 25 u, melted the middle of the stack at 5000 K, held it at 3200 K for 4.5 ps, cooled it to 1400 K in 9 ps and then to 100 K, and relaxed it. r²SCAN at 500 eV (PAW, Γ point, dipole correction) then relaxed it for up to 12 steps, towards 0.12 eV/Å. Atoms tagged 0 stayed where the potentials put them, and those tagged 2 moved as one body. The undoped stacks' and crystalline oxides' values were calculated beforehand in the DFT code, with the same PAW files. A threshold shift is the vacuum step of a blank, which is the same stack with a layer of HfO₂, less this stack's.", "check_against_measurements": "This method missed its check: for six elements, differences between mean shifts were 0.32 V off, where 0.25 was allowed and predicting no change gives 0.44. That supports a large change's direction, and not its size. The other quantities are unchecked. No measured shift was compared for Li. Measured with Sr alone, in other stacks: the most negative of five caps of unknown dose (Kirsch et al., Applied Physics Letters, 2008), whose shifts were 0.25 to 0.6 V in size (Sivasubramani et al., VLSI Symposium 2007).", "limits": "There is no silicon channel, gate metal or fixed charge, and the layer was put at the interface by hand. The potentials have no explicit long-range electrostatics. PET-MAD's energies favour large dipoles more than r²SCAN's do, so it probably exaggerates differences between layers. The slab's free faces can set its gap. The melt's height is fixed by an assumed volume for each oxide, which the added thickness mostly repeats.", "note": "This is one small glass. Its step scatters from glass to glass by 0.6 to 1.2 V, depending on the layer, so only the mean of many is a prediction. A state's shares are as the DFT code divides it among the atoms, and another division would give other shares.", "zero_of_the_shifts": "The blank only adds HfO₂ to HfO₂, which should shift nothing, yet its vacuum step lies 0.26 ± 0.05 V from that of the stack with no layer, for an unknown cause. So the zero of these shifts is unsure by about that much, and those from the blank were mostly more negative than the measured ones.", "threshold_shift_of_all_cells_V": {"mean": -1.219, "standard_error": 0.075, "cells": 128, "mean_from_the_stack_with_no_layer": -0.954}, "r2SCAN": {"vacuum_step_hafnia_less_silica_eV": -0.023, "slab_gap_eV": 4.156, "highest_filled_state_shares": {"O": 0.95, "Si": 0.0, "Hf": 0.05, "Sr": 0.0, "Li": 0.0}, "lowest_empty_state_shares": {"O": 0.67, "Si": 0.25, "Hf": 0.01, "Sr": 0.06, "Li": 0.0}, "threshold_shift_V": -0.773, "largest_force_left_eV_per_angstrom": 0.087, "dopants": {"Li": {"effective_coordination_number": 2.81, "oxygen_bond_angstrom": 1.901, "share_of_its_oxygens_on_Si": 0.17, "share_of_its_oxygens_on_Hf": 0.83}, "Sr": {"effective_coordination_number": 5.49, "oxygen_bond_angstrom": 2.547, "share_of_its_oxygens_on_Si": 0.54, "share_of_its_oxygens_on_Hf": 0.5}}, "Si_O_Si_bridges": 44, "oxygens_on_one_Si": 8, "O_O_bonds": 0}, "structure_from_the_learned_potentials": {"cell_angstrom": [10.5, 10.5, 29.0], "elements": "O Si O O Si O O O Si O O O Si Si O O Si O O Si Si Si O O O O O O O Si Si O O Si O Si Si O Si O O O O O O O Si O O Si O Si O Si O Si O O O Si O O O Si O O Si Si O O O O O O Hf O O Hf O Hf O Hf O O Hf O O O O O O Hf O O Hf Hf O O Hf O Hf O O O O O O Hf Hf Hf O Hf O Hf Hf O Hf O O O O Hf O O O Hf Hf O O Hf O O O Hf O O Hf O O O Hf O O O Sr Sr O Sr O O Sr Sr O O Li O Sr O Li", "tags": "111010011110011110000000011011011100110100001000111110100110100100001011222122221211212122112121111122112111112221121122112212211222121112221221111111111111111", "positions_angstrom": [[0.91, 8.718, 12.29], [9.88, 9.25, 12.317], [5.93, 6.06, 9.487], [5.727, 4.44, 7.578], [5.986, 8.222, 11.194], [9.86, 3.636, 6.178], [4.069, 10.345, 7.917], [7.414, 7.832, 10.534], [1.062, 0.531, 13.793], [6.722, 3.705, 9.841], [4.638, 5.833, 14.249], [3.89, 1.062, 5.574], [5.192, 7.603, 6.362], [5.948, 0.863, 11.174], [1.022, 4.54, 10.038], [3.303, 5.691, 9.339], [1.682, 5.923, 9.511], [2.062, 2.992, 5.927], [9.553, 6.292, 6.336], [6.739, 4.906, 8.735], [4.602, 10.347, 6.371], [10.162, 10.208, 6.804], [0.714, 2.523, 8.114], [4.682, 3.587, 5.49], [3.867, 2.398, 7.833], [8.908, 8.341, 13.195], [2.3, 0.767, 12.716], [0.279, 1.008, 6.007], [8.882, 2.265, 9.461], [8.492, 8.65, 9.645], [3.622, 2.554, 6.213], [1.668, 7.005, 10.703], [4.77, 1.615, 12.043], [4.709, 7.386, 13.707], [6.201, 0.14, 6.539], [4.479, 6.776, 9.206], [1.847, 7.391, 12.322], [0.619, 1.91, 10.54], [4.22, 1.172, 8.859], [2.69, 3.136, 11.617], [7.399, 4.626, 5.602], [4.439, 8.884, 5.664], [8.222, 4.952, 8.049], [5.248, 6.187, 5.567], [5.662, 1.145, 9.595], [1.017, 6.368, 8.043], [5.783, 4.693, 5.985], [9.318, 7.638, 8.672], [1.287, 6.237, 13.257], [1.082, 3.376, 11.185], [3.162, 1.025, 10.095], [3.17, 1.567, 11.634], [10.108, 0.26, 12.98], [8.778, 4.847, 6.502], [6.03, 9.809, 11.577], [7.301, 9.563, 7.042], [8.658, 9.953, 6.263], [0.328, 3.704, 12.527], [3.36, 7.761, 12.826], [10.303, 7.266, 7.427], [7.313, 1.68, 11.507], [10.142, 0.188, 8.358], [4.367, 7.405, 7.732], [7.952, 2.937, 10.606], [7.586, 9.566, 8.644], [0.325, 8.695, 6.774], [10.347, 1.604, 9.125], [0.586, 2.57, 6.499], [8.338, 3.999, 11.732], [6.732, 8.081, 6.639], [9.383, 9.448, 10.743], [4.658, 8.005, 10.255], [8.696, 9.502, 21.496], [5.196, 6.78, 21.695], [1.697, 8.254, 23.081], [10.198, 7.428, 16.006], [3.438, 1.858, 23.504], [10.443, 0.417, 21.974], [5.189, 4.25, 21.498], [10.443, 5.666, 21.981], [8.797, 10.323, 17.196], [5.198, 8.253, 23.085], [8.63, 7.844, 18.747], [1.625, 5.332, 17.632], [6.944, 0.416, 21.982], [3.775, 3.079, 19.171], [6.942, 1.855, 23.51], [7.104, 3.037, 19.573], [10.446, 9.549, 23.448], [1.694, 6.779, 21.693], [10.46, 5.404, 19.888], [8.612, 9.792, 19.05], [1.693, 1.53, 21.689], [10.137, 4.526, 15.312], [8.69, 3.002, 23.086], [6.99, 6.777, 18.095], [1.22, 7.861, 18.469], [1.36, 9.774, 14.747], [10.253, 5.658, 16.848], [4.657, 0.436, 17.433], [1.69, 3.001, 23.082], [6.949, 9.549, 23.458], [4.074, 3.39, 15.489], [8.598, 5.166, 17.825], [3.446, 7.11, 23.504], [6.925, 5.644, 19.837], [3.385, 0.339, 19.882], [5.107, 9.929, 19.121], [3.165, 6.748, 18.246], [3.985, 2.327, 17.228], [10.443, 1.855, 23.506], [3.444, 5.666, 21.98], [8.695, 6.78, 21.694], [1.319, 8.634, 16.362], [1.835, 9.618, 19.364], [8.693, 1.532, 21.692], [1.763, 3.945, 19.193], [10.405, 2.962, 19.024], [3.448, 9.552, 23.456], [10.447, 7.107, 23.509], [10.442, 10.435, 19.746], [8.811, 4.039, 19.486], [5.201, 9.5, 21.5], [5.194, 1.528, 21.696], [6.914, 0.104, 19.796], [8.697, 8.253, 23.082], [6.943, 5.665, 21.983], [1.651, 10.256, 17.48], [5.731, 3.446, 17.38], [3.443, 0.416, 21.979], [6.934, 4.298, 23.459], [1.7, 9.501, 21.495], [3.024, 7.697, 16.407], [5.19, 3.004, 23.084], [3.653, 8.422, 19.197], [3.194, 5.492, 19.842], [5.491, 4.141, 19.331], [8.685, 4.252, 21.501], [6.948, 7.106, 23.51], [1.691, 4.25, 21.499], [5.719, 4.721, 15.721], [10.436, 4.298, 23.455], [3.439, 4.301, 23.456], [6.126, 8.588, 17.938], [0.102, 1.514, 17.069], [9.008, 2.62, 13.744], [5.03, 5.858, 17.929], [1.972, 4.098, 14.454], [0.739, 1.837, 14.664], [6.903, 3.978, 14.375], [5.782, 4.485, 12.335], [7.745, 8.717, 15.413], [6.986, 6.383, 16.134], [5.307, 8.498, 14.664], [4.584, 9.001, 16.291], [5.846, 7.188, 12.444], [9.46, 5.872, 13.238], [2.053, 2.77, 17.462], [10.228, 7.174, 19.453]]}, "structure_after_r2SCAN": {"cell_angstrom": [10.5, 10.5, 29.0], "elements": "O Si O O Si O O O Si O O O Si Si O O Si O O Si Si Si O O O O O O O Si Si O O Si O Si Si O Si O O O O O O O Si O O Si O Si O Si O Si O O O Si O O O Si O O Si Si O O O O O O Hf O O Hf O Hf O Hf O O Hf O O O O O O Hf O O Hf Hf O O Hf O Hf O O O O O O Hf Hf Hf O Hf O Hf Hf O Hf O O O O Hf O O O Hf Hf O O Hf O O O Hf O O Hf O O O Hf O O O Sr Sr O Sr O O Sr Sr O O Li O Sr O Li", "tags": "111010011110011110000000011011011100110100001000111110100110100100001011222122221211212122112121111122112111112221121122112212211222121112221221111111111111111", "positions_angstrom": [[0.845, 8.779, 12.107], [9.831, 9.333, 12.236], [5.916, 6.043, 9.49], [5.727, 4.44, 7.578], [5.984, 8.226, 11.171], [9.86, 3.636, 6.178], [4.069, 10.345, 7.917], [7.405, 7.809, 10.512], [1.019, 0.578, 13.663], [6.716, 3.686, 9.811], [4.522, 5.756, 14.078], [3.89, 1.062, 5.574], [5.192, 7.603, 6.362], [5.964, 0.864, 11.145], [1.018, 4.478, 9.946], [3.286, 5.719, 9.363], [1.653, 5.888, 9.503], [2.062, 2.992, 5.927], [9.553, 6.292, 6.336], [6.739, 4.906, 8.735], [4.602, 10.347, 6.371], [10.162, 10.208, 6.804], [0.714, 2.523, 8.114], [4.682, 3.587, 5.49], [3.867, 2.398, 7.833], [8.842, 8.469, 13.135], [2.3, 0.804, 12.655], [0.279, 1.008, 6.007], [8.868, 2.251, 9.398], [8.474, 8.643, 9.633], [3.622, 2.554, 6.213], [1.533, 6.899, 10.732], [4.779, 1.624, 11.997], [4.587, 7.321, 13.591], [6.201, 0.14, 6.539], [4.479, 6.776, 9.206], [1.717, 7.423, 12.293], [0.595, 1.922, 10.545], [4.22, 1.172, 8.859], [2.719, 3.163, 11.518], [7.399, 4.626, 5.602], [4.439, 8.884, 5.664], [8.222, 4.952, 8.049], [5.248, 6.187, 5.567], [5.669, 1.14, 9.566], [1.017, 6.368, 8.043], [5.783, 4.693, 5.985], [9.318, 7.638, 8.672], [1.129, 6.455, 13.4], [1.089, 3.396, 11.166], [3.156, 1.017, 10.07], [3.178, 1.599, 11.592], [10.078, 0.354, 12.839], [8.778, 4.847, 6.502], [6.041, 9.812, 11.56], [7.301, 9.563, 7.042], [8.658, 9.953, 6.263], [0.395, 3.788, 12.517], [3.277, 7.715, 12.675], [10.303, 7.266, 7.427], [7.329, 1.673, 11.463], [10.142, 0.188, 8.358], [4.367, 7.405, 7.732], [7.97, 2.931, 10.566], [7.586, 9.566, 8.644], [0.325, 8.695, 6.774], [10.347, 1.604, 9.125], [0.586, 2.57, 6.499], [8.386, 3.999, 11.653], [6.732, 8.081, 6.639], [9.314, 9.522, 10.681], [4.673, 8.036, 10.207], [8.579, 9.286, 21.101], [5.08, 6.563, 21.3], [1.58, 8.037, 22.686], [10.021, 7.313, 15.769], [3.321, 1.641, 23.11], [10.326, 0.2, 21.58], [5.073, 4.033, 21.104], [10.326, 5.449, 21.587], [8.622, 10.156, 16.908], [5.082, 8.036, 22.691], [8.755, 7.47, 18.28], [1.627, 5.09, 17.273], [6.827, 0.199, 21.587], [3.696, 2.83, 18.822], [6.825, 1.638, 23.115], [6.973, 2.803, 19.242], [10.33, 9.332, 23.053], [1.577, 6.562, 21.298], [10.321, 5.256, 19.379], [8.402, 9.446, 18.677], [1.576, 1.313, 21.294], [10.047, 4.568, 15.4], [8.574, 2.785, 22.691], [6.984, 6.532, 17.758], [1.133, 7.553, 18.083], [1.298, 9.739, 14.502], [10.14, 5.72, 16.979], [4.6, 0.189, 17.057], [1.574, 2.785, 22.688], [6.833, 9.332, 23.064], [3.993, 3.251, 15.194], [8.381, 4.869, 17.501], [3.329, 6.893, 23.11], [6.784, 5.436, 19.488], [3.262, 0.102, 19.49], [5.031, 9.74, 18.804], [3.108, 6.511, 17.827], [3.911, 2.1, 16.871], [10.326, 1.638, 23.111], [3.327, 5.45, 21.585], [8.578, 6.563, 21.299], [1.196, 8.405, 15.938], [1.746, 9.339, 18.973], [8.576, 1.316, 21.298], [1.722, 3.698, 18.822], [10.356, 2.724, 18.786], [3.332, 9.335, 23.062], [10.331, 6.89, 23.114], [10.307, 10.088, 19.319], [8.688, 3.742, 19.123], [5.085, 9.283, 21.105], [5.077, 1.312, 21.301], [6.814, -0.029, 19.459], [8.58, 8.036, 22.688], [6.826, 5.448, 21.588], [1.591, 9.978, 17.116], [5.657, 3.202, 17.051], [3.326, 0.199, 21.584], [6.817, 4.081, 23.065], [1.583, 9.284, 21.101], [2.901, 7.469, 15.998], [5.074, 2.787, 22.69], [3.611, 8.206, 18.735], [3.159, 5.27, 19.45], [5.382, 3.933, 18.971], [8.568, 4.035, 21.107], [6.831, 6.889, 23.116], [1.574, 4.034, 21.104], [5.616, 4.584, 15.495], [10.319, 4.081, 23.061], [3.322, 4.084, 23.062], [6.369, 8.448, 17.872], [-0.002, 1.246, 16.887], [9.015, 2.73, 13.701], [4.982, 5.646, 17.489], [1.828, 4.189, 14.574], [0.702, 1.837, 14.584], [6.826, 3.898, 14.152], [5.684, 4.435, 12.175], [7.474, 8.724, 15.224], [6.925, 6.308, 15.783], [5.122, 8.48, 14.529], [4.128, 9.14, 15.896], [5.8, 7.174, 12.393], [9.297, 6.03, 13.55], [1.981, 2.514, 17.136], [10.217, 7.123, 19.348]]}, "run_times": ["melt and quench of 2 cells with the learned potential PET-MAD, 64 runs (159 atoms): 2,457 to 6,247 s each on 4 vCPUs (AMD EPYC, Intel Xeon).", "r²SCAN relaxation, 128 runs (159 atoms): 148 to 805 s each on 16 vCPUs (AMD EPYC, Intel Xeon).", "HSE06 single point, 4 runs (159 atoms): 485 to 818 s each on 16 vCPUs (AMD EPYC, Intel Xeon)."]}